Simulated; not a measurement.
{"defect": "Ni in place of Si", "place": "1.9 Å into the Si from interface 1, the (001) interface of Si₀.₇₅Ge₀.₂₅ under Si", "stack": "Si₀.₇₅Ge₀.₂₅ on Si(001)", "series": ["an impurity on one Si site of Si (at atom Si140) in a stack of Si₀.₇₅Ge₀.₂₅ on Si(001), by its element"], "model": "The clean cell has 240 atoms and is 12.2 × 12.2 Å in the plane. It repeats 17 Å of Si₀.₇₅Ge₀.₂₅ and 16 Å of Si, with no vacuum. The cell is a coherent (001) superlattice of 17 Å of Si₀.₇₅Ge₀.₂₅ and 16 Å of Si, with Si's r²SCAN lattice constant in the plane (a = 5.444 Å). The Si₀.₇₅Ge₀.₂₅ is compressed by 0.9%. The alloy is quasi-random, with nearly its mean composition in each plane, and its band edges are those of a small cell that was chosen to match larger random ones'. It was built from the ideal lattices, and r²SCAN relaxed its atoms and, with the alloy ordered, its period.", "method": "Plane-wave PAW DFT in our DFT code, with waves that fade out about a cutoff of 510 eV and end at 561, the one k-point (¼, ¼, ¼) and 0.01 eV of Gaussian smearing. The meta-GGA r²SCAN and the screened hybrid HSE06 each relaxed all the atoms, at a fixed lattice. The learned potential PET-MAD, which knows no charge, relaxed 46 starts near this site and proposed 10 forms. Rough neutral single points, and then the relaxed states' orbitals, suggested which charges could be stable with the Fermi level between about -0.3 and 1.1 eV on HSE06's scale below. No charge past ±4 was tried, nor past ±2 in a cell that differs from the clean one only by an O atom or an added H. r²SCAN relaxed the likeliest forms, and some that were built by rule, with the charge +2, +1, 0, −1, −2, −3 or −4. In each charge that it held, it also relaxed any new form among the lowest two that another learned potential found from those forms and 32 or more distortions. That search had two rounds, whose starts and forms are counted together, repeats included. The second had more and other distortions, and handed up to twice as many forms to r²SCAN. HSE06 relaxed the lowest of them and further starts, with the charge +2, +1, 0, −1, −2 or −3. Each charge's lowest state was then solved again, in every functional, with a free spin and a search for lower electronic states. A charge counts only if it stays at the defect. Its periodic images are removed by this study's own solution of Komsa and Pasquarello's model, with a Gaussian charge and a fitted dipole between layers of calculated permittivity, lined up at the far atoms. As a check, HSE06 relaxed each state again in a cell of twice the area, without that search. A layer's band edges are calculated apart, in the same functional on a k-mesh, and lined up by the potential at its inner atoms. They are the bulk material's, and lack a thin layer's confinement, though a monolayer's are those of the lone sheet. A crystal's have r²SCAN's shift from spin–orbit coupling, which nothing else has, and a glass's lie in the tails of its bands. No energy has vibrations or temperature.", "known_errors": "Against 10 measured levels of dangling bonds at Si and SiC under SiO₂, HSE06 was 0.58 eV off on average (28% of the gap). That failed our check, as it did no better between like cases than predicting no change. On Si its +1/0 levels were on average 0.31 eV too low (28%), and its 0/−1 levels 0.13 eV too high (12%). On SiC those of a C adatom over a second-layer C, which may not be the measured centre, were 2.01 eV too high (62%). Against 46 measured levels of main-group defects in bulk crystals, placed in the middle of such stacks' channels, HSE06 gave a value for 43, and was 0.13 eV off on average (7% of the gap). That missed our marks, but beat predicting no change between like cases. Against 24 measured levels of transition metals placed likewise, HSE06 was 0.18 eV off on average (13% of the gap). That passed our check. Against 7 measured valence offsets of heterojunctions, HSE06 was 0.12 eV off on average (23% of their size). That missed our marks, but beat predicting no change between like cases. HSE06's isotropic hyperfine couplings were a median of 22% from 9 measured ones. That missed our marks, but beat predicting no change between like cases. This stack's HSE06 barrier for holes from Si₀.₇₅Ge₀.₂₅ into Si, as a mean over its interfaces, is 0.04 eV (21%) over the median of 4 laboratories' measurements. A 4×4 k-mesh moved r²SCAN's formation energies of seven defects by up to 0.03 eV (about 1%) in a stack on Si that is 12 Å wide, and a Si vacancy's by 0.18 eV (about 5%) in one of 11 Å. The search for forms had one round unless the method says two, and it can miss a lower one, above all in a glass. After one round, a harder search put some charge over 0.1 eV lower in r²SCAN in 18 of 70 random defects, by 0.55 eV on average (19% of those formation energies) and up to 1.3. After two, a third round did so in 8 of 50 others, by 0.47 eV on average (23% of those formation energies) and up to 1.0. A state with fewer than two unpaired electrons had our DFT code's light search for lower electronic states, and its standard one lowered none of 180 such states. In 139 defects, VASP's r²SCAN levels on the same structures differed by 0.02 eV on average (0.8% of the first layer's HSE06 gap).", "notes": ["At a level outside the gap of Si₀.₇₅Ge₀.₂₅, one of the two charges would in time give its carrier to those bands. It stays at the defect here, since this thin cell's gap is wider or its own atoms hold it.", "In r²SCAN charge −1 has another spin than in HSE06."], "conventions": "Edges, levels and orbitals count from each functional's own valence edge of Si₀.₇₅Ge₀.₂₅, where that layer comes nearest to the defect. A formation energy has the Fermi level there, and exchanges atoms with fcc Ni and Si. A solid element has its r²SCAN structure, a dense k-mesh, and no spin unless it's Cr, Mn, Fe, Co or Ni. A hybrid's energy for a metal is a doubtful zero, as the program often warned there of an unstable state, and its search lowered Co and Ni by 0.1 to 0.3 eV an atom. Atoms keep their numbers in the clean stack. The near atoms' places count from the defect's centre, with z across the layers. Each is at its periodic image nearest that, so a bond may cross the cell's edge. An IAO charge is an atom's charge in our DFT code's intrinsic atomic orbitals. A distortion includes any shift of whole layers against each other, which so small a cell can exaggerate.", "the_site_in_the_clean_stack_in_HSE06": {"atoms": [{"atom": "Si140", "bonds_angstrom": ["Si 2.354", "Si 2.355", "Si 2.359", "Si 2.362"], "bond_angles_degrees": [108.4, 109.5, 109.5, 109.5, 109.8, 110.1], "iao_charge": 0.0}]}, "band_edges_eV": {"HSE06": {"Si₀.₇₅Ge₀.₂₅": {"valence": 0.0, "conduction": 0.91}, "Si": {"valence": -0.26, "conduction": 0.86}}, "HISS": {"Si₀.₇₅Ge₀.₂₅": {"valence": 0.0, "conduction": 1.17}, "Si": {"valence": -0.28, "conduction": 1.12}}, "TASK": {"Si₀.₇₅Ge₀.₂₅": {"valence": 0.0, "conduction": 0.83}, "Si": {"valence": -0.25, "conduction": 0.75}}, "r²SCAN": {"Si₀.₇₅Ge₀.₂₅": {"valence": 0.0, "conduction": 0.57}, "Si": {"valence": -0.24, "conduction": 0.52}}, "G₀W₀ from HSE06, in the bulk crystal, on HSE06's scale, with no like correction to the defect's levels": {"known_error": "G₀W₀'s edges aren't shown to be better than the hybrids'. It has no vertex terms or vibrations, its gap of Si is 1.41 eV, or 26% over the 1.12 measured at room temperature, and a start from r²SCAN made seven crystals' gaps 6 to 15% narrower.", "Si₀.₇₅Ge₀.₂₅": {"valence": -0.55, "conduction": 0.62}, "Si": {"valence": -0.81, "conduction": 0.6}}}, "lowest held charges as the Fermi level rises through the gap of Si₀.₇₅Ge₀.₂₅": {"HSE06": ["0", "−1", "−2"], "HISS": ["0", "−1", "−2"], "TASK": ["0", "−1", "−2"], "r²SCAN": ["0", "−1"]}, "charge_transition_levels": [{"charges": "+2/+1", "eV": {"HSE06": -0.34, "HISS": -0.36, "TASK": -0.33, "r²SCAN": -0.29}, "against Si₀.₇₅Ge₀.₂₅": {"under the valence edge": ["HSE06", "HISS", "TASK", "r²SCAN"]}, "in_HSE06": {"both_charges_can_be_the_lowest": true, "mass_weighted_distortion_angstrom_root_u": 2.1, "from the edges of Si₀.₇₅Ge₀.₂₅, eV": {"over_valence": -0.34, "under_conduction": 1.25}, "from the edges of Si, eV": {"over_valence": -0.07, "under_conduction": 1.2}, "at the fixed atoms of charge +2": {"vertical_level_eV": -0.22, "relaxation_energy_eV": 0.11}, "eV in a cell of twice the area": -0.37}}, {"charges": "+1/0", "eV": {"HSE06": -0.17, "HISS": -0.11, "TASK": -0.19, "r²SCAN": -0.16}, "against Si₀.₇₅Ge₀.₂₅": {"under the valence edge": ["HSE06", "HISS", "TASK", "r²SCAN"]}, "in_HSE06": {"both_charges_can_be_the_lowest": true, "mass_weighted_distortion_angstrom_root_u": 2.2, "from the edges of Si₀.₇₅Ge₀.₂₅, eV": {"over_valence": -0.17, "under_conduction": 1.08}, "from the edges of Si, eV": {"over_valence": 0.1, "under_conduction": 1.03}, "at the fixed atoms of charge +1": {"vertical_level_eV": -0.02, "relaxation_energy_eV": 0.14}, "eV in a cell of twice the area": -0.17}}, {"charges": "0/−1", "eV": {"HSE06": 0.39, "HISS": 0.46, "TASK": 0.3, "r²SCAN": 0.26}, "against Si₀.₇₅Ge₀.₂₅": {"in the gap": ["HSE06", "HISS", "TASK", "r²SCAN"]}, "in_HSE06": {"both_charges_can_be_the_lowest": true, "mass_weighted_distortion_angstrom_root_u": 3.6, "from the edges of Si₀.₇₅Ge₀.₂₅, eV": {"over_valence": 0.39, "under_conduction": 0.52}, "from the edges of Si, eV": {"over_valence": 0.65, "under_conduction": 0.48}, "at the fixed atoms of charge 0": {"vertical_level_eV": 0.53, "relaxation_energy_eV": 0.14}, "at the fixed atoms of charge −1": {"vertical_level_eV": 0.21, "relaxation_energy_eV": 0.17}, "eV in a cell of twice the area": 0.36}}, {"charges": "−1/−2", "eV": {"HSE06": 0.76, "HISS": 0.87, "TASK": 0.71, "r²SCAN": 0.61}, "against Si₀.₇₅Ge₀.₂₅": {"in the gap": ["HSE06", "HISS", "TASK"], "over the conduction edge": ["r²SCAN"]}, "in_HSE06": {"both_charges_can_be_the_lowest": true, "mass_weighted_distortion_angstrom_root_u": 1.8, "from the edges of Si₀.₇₅Ge₀.₂₅, eV": {"over_valence": 0.76, "under_conduction": 0.15}, "from the edges of Si, eV": {"over_valence": 1.02, "under_conduction": 0.11}, "at the fixed atoms of charge −1": {"vertical_level_eV": 0.88, "relaxation_energy_eV": 0.12}, "at the fixed atoms of charge −2": {"vertical_level_eV": 0.64, "relaxation_energy_eV": 0.12}, "eV in a cell of twice the area": 0.75}}], "U = E(q+1) + E(q−1) − 2E(q), in eV, by q": {"+1": {"HSE06": 0.17, "HISS": 0.25, "TASK": 0.14, "r²SCAN": 0.13}, "0": {"HSE06": 0.55, "HISS": 0.57, "TASK": 0.48, "r²SCAN": 0.42}, "−1": {"HSE06": 0.37, "HISS": 0.41, "TASK": 0.42, "r²SCAN": 0.35}}, "charge_states": [{"charge": "+2", "formation_energy_eV": {"HSE06": 2.42, "HISS": 2.89, "r²SCAN": 2.11}, "in_HSE06": {"net_spin_moment_mu_B": 0, "atoms": [{"atom": "Ni241", "bonds_angstrom": {"Si130": 2.278, "Si150": 2.286, "Si145": 2.289, "Si125": 2.292}, "bond_angles_degrees": [108.7, 108.8, 109.3, 109.8, 109.8, 110.5], "iao_charge": 0.34}], "new_bonds_angstrom": {"Si125–Ni241": 2.29, "Si130–Ni241": 2.28, "Si145–Ni241": 2.29, "Si150–Ni241": 2.29}, "largest_move_of_a_host_atom_angstrom": {"within 5 Å": 0.08, "beyond": 0.03}, "localised_orbitals": [{"eV": -0.14, "spin": "both", "filling": 0.0, "share_on_the_near_atoms": 0.62, "largest_shares": {"Ni241": 0.19, "Si125": 0.14, "Si150": 0.06, "Si152": 0.03}}, {"eV": -0.09, "spin": "both", "filling": 0.0, "share_on_the_near_atoms": 0.63, "largest_shares": {"Ni241": 0.19, "Si130": 0.12, "Si145": 0.09, "Si112": 0.04}}, {"eV": -0.05, "spin": "both", "filling": 0.0, "share_on_the_near_atoms": 0.62, "largest_shares": {"Ni241": 0.19, "Si150": 0.11, "Si145": 0.08, "Si130": 0.04}}], "included_correction_for_periodic_images_eV": 0.11, "near_atoms_angstrom": {"Ni241": [0.0, -0.01, 0.19], "Si125": [-0.62, 1.75, -1.14], "Si130": [0.59, -1.79, -1.11], "Si150": [1.75, 0.58, 1.53], "Si145": [-1.77, -0.62, 1.5], "Si116": [1.2, 2.37, -2.53], "Si112": [2.41, -1.23, -2.53], "Si115": [-2.46, 1.19, -2.52], "Ge120": [-1.24, -2.46, -2.52], "Si133": [3.59, 1.19, 0.17], "Si131": [-1.24, 3.59, 0.22], "Si135": [-3.63, -1.24, 0.17], "Si132": [1.2, -3.65, 0.22], "Si156": [1.17, 2.41, 2.91], "Si155": [-2.43, 1.19, 2.89], "Si152": [2.4, -1.25, 2.9], "Si160": [-1.2, -2.45, 2.9]}}, "change of HSE06's formation energy in a cell of twice the area, eV": 0.08, "higher_forms_without_the_electronic_search": {"r²SCAN": [{"eV_higher": 1.23, "net_spin_moment_mu_B": 0, "new_bonds_angstrom": {"Si130–Ni241": 2.26, "Si132–Ni241": 2.68, "Si145–Ni241": 2.27, "Si150–Ni241": 2.27, "Si152–Ni241": 2.67, "Si160–Ni241": 2.65}}, {"eV_higher": 1.28, "net_spin_moment_mu_B": 0, "new_bonds_angstrom": {"Si115–Ni241": 2.7, "Ge120–Ni241": 2.73, "Si125–Ni241": 2.26, "Si130–Ni241": 2.27, "Si135–Ni241": 2.68, "Si145–Ni241": 2.26}}]}}, {"charge": "+1", "formation_energy_eV": {"HSE06": 2.08, "HISS": 2.53, "r²SCAN": 1.82}, "in_HSE06": {"net_spin_moment_mu_B": 1, "atoms": [{"atom": "Ni241", "bonds_angstrom": {"Si130": 2.261, "Si150": 2.274, "Si125": 2.279, "Si145": 2.288}, "bond_angles_degrees": [103.6, 106.5, 106.6, 108.4, 113.7, 117.5], "iao_charge": 0.38}], "new_bonds_angstrom": {"Si125–Ni241": 2.28, "Si130–Ni241": 2.26, "Si145–Ni241": 2.29, "Si150–Ni241": 2.27}, "largest_move_of_a_host_atom_angstrom": {"within 5 Å": 0.14, "beyond": 0.06}, "hirshfeld_spins": {"Ni241": 0.32, "Si125": 0.14, "Si130": 0.08}, "hyperfine_couplings_MHz": [{"atom": "Si125", "isotope": "Si-29", "isotropic": -75.6, "principal_values": [-118.0, -55.0, -53.8]}, {"atom": "Si130", "isotope": "Si-29", "isotropic": -46.1, "principal_values": [-67.9, -35.9, -34.4]}, {"atom": "Ni241", "isotope": "Ni-61", "isotropic": 18.2, "principal_values": [-10.5, 19.7, 45.4]}, {"atom": "Si150", "isotope": "Si-29", "isotropic": -16.8, "principal_values": [-27.1, -12.3, -11.0]}], "localised_orbitals": [{"eV": 0.09, "spin": "down", "filling": 0.0, "share_on_the_near_atoms": 0.68, "largest_shares": {"Ni241": 0.22, "Si125": 0.11, "Si130": 0.07, "Si150": 0.05}}, {"eV": 0.14, "spin": "up", "filling": 0.0, "share_on_the_near_atoms": 0.66, "largest_shares": {"Ni241": 0.2, "Si145": 0.14, "Si125": 0.07, "Si116": 0.04}}, {"eV": 0.21, "spin": "up", "filling": 0.0, "share_on_the_near_atoms": 0.65, "largest_shares": {"Ni241": 0.2, "Si150": 0.13, "Si130": 0.09, "Ge120": 0.04}}], "included_correction_for_periodic_images_eV": 0.03, "near_atoms_angstrom": {"Ni241": [-0.01, 0.02, 0.11], "Si130": [0.68, -1.82, -1.02], "Si125": [-0.71, 1.81, -1.12], "Si150": [1.74, 0.48, 1.48], "Si145": [-1.76, -0.58, 1.46], "Si116": [1.16, 2.36, -2.5], "Ge120": [-1.19, -2.42, -2.46], "Si112": [2.42, -1.24, -2.52], "Si115": [-2.49, 1.23, -2.53], "Si133": [3.6, 1.16, 0.16], "Si135": [-3.64, -1.22, 0.17], "Si131": [-1.27, 3.65, 0.21], "Si156": [1.16, 2.36, 2.85], "Si132": [1.24, -3.71, 0.23], "Si160": [-1.19, -2.42, 2.86], "Si155": [-2.43, 1.2, 2.88], "Si152": [2.42, -1.27, 2.91]}}, "change of HSE06's formation energy in a cell of twice the area, eV": 0.05, "higher_forms_without_the_electronic_search": {"r²SCAN": [{"eV_higher": 1.18, "net_spin_moment_mu_B": 1, "new_bonds_angstrom": {"Si130–Ni241": 2.26, "Si132–Ni241": 2.67, "Si145–Ni241": 2.26, "Si150–Ni241": 2.26, "Si152–Ni241": 2.67, "Si160–Ni241": 2.65}}, {"eV_higher": 1.23, "net_spin_moment_mu_B": 1, "new_bonds_angstrom": {"Si125–Ni241": 2.27, "Si131–Ni241": 2.66, "Si145–Ni241": 2.27, "Si150–Ni241": 2.26, "Si155–Ni241": 2.69, "Si156–Ni241": 2.66}}, {"eV_higher": 1.27, "net_spin_moment_mu_B": 1, "new_bonds_angstrom": {"Si115–Ni241": 2.71, "Ge120–Ni241": 2.71, "Si125–Ni241": 2.26, "Si130–Ni241": 2.26, "Si135–Ni241": 2.67, "Si145–Ni241": 2.25}}]}}, {"charge": "0", "formation_energy_eV": {"HSE06": 1.91, "HISS": 2.42, "r²SCAN": 1.66}, "in_HSE06": {"net_spin_moment_mu_B": 0, "atoms": [{"atom": "Ni241", "bonds_angstrom": {"Si130": 2.225, "Si125": 2.238, "Si150": 2.258, "Si145": 2.271}, "bond_angles_degrees": [98.7, 100.7, 103.5, 110.9, 114.3, 127.0], "iao_charge": 0.39}], "new_bonds_angstrom": {"Si125–Ni241": 2.24, "Si130–Ni241": 2.23, "Si145–Ni241": 2.27, "Si150–Ni241": 2.26}, "largest_move_of_a_host_atom_angstrom": {"within 5 Å": 0.25, "beyond": 0.1}, "localised_orbitals": [{"eV": 0.64, "spin": "both", "filling": 0.0, "share_on_the_near_atoms": 0.69, "largest_shares": {"Ni241": 0.23, "Si145": 0.13, "Si125": 0.08, "Si116": 0.05}}, {"eV": 0.71, "spin": "both", "filling": 0.0, "share_on_the_near_atoms": 0.67, "largest_shares": {"Ni241": 0.22, "Si150": 0.12, "Si130": 0.09, "Ge120": 0.05}}], "included_correction_for_periodic_images_eV": 0.0, "near_atoms_angstrom": {"Ni241": [0.0, 0.0, 0.0], "Si130": [0.78, -1.85, -0.96], "Si125": [-0.79, 1.82, -1.03], "Si150": [1.72, 0.41, 1.41], "Si145": [-1.73, -0.48, 1.39], "Si116": [1.12, 2.33, -2.44], "Ge120": [-1.14, -2.39, -2.4], "Si112": [2.45, -1.28, -2.53], "Si115": [-2.5, 1.27, -2.53], "Si133": [3.6, 1.13, 0.17], "Si156": [1.16, 2.31, 2.8], "Si135": [-3.64, -1.18, 0.17], "Si160": [-1.19, -2.37, 2.81], "Si131": [-1.3, 3.71, 0.21], "Si155": [-2.45, 1.21, 2.87], "Si152": [2.43, -1.27, 2.89], "Si132": [1.28, -3.77, 0.23]}}, "change of HSE06's formation energy in a cell of twice the area, eV": 0.04, "higher_forms_without_the_electronic_search": {"HSE06": [{"eV_higher": 0.09, "net_spin_moment_mu_B": 2, "new_bonds_angstrom": {"Si125–Ni241": 2.28, "Si130–Ni241": 2.26, "Si145–Ni241": 2.28, "Si150–Ni241": 2.27}}], "r²SCAN": [{"eV_higher": 0.05, "net_spin_moment_mu_B": 2, "new_bonds_angstrom": {"Si125–Ni241": 2.26, "Si130–Ni241": 2.24, "Si145–Ni241": 2.26, "Si150–Ni241": 2.25}}, {"eV_higher": 1.27, "net_spin_moment_mu_B": 0, "new_bonds_angstrom": {"Ge120–Ni241": 2.45, "Si125–Ni241": 2.27, "Si130–Si150": 2.63, "Si130–Ni241": 2.2, "Si145–Ni241": 2.26}, "broken_bonds_angstrom": {"Ge120–Si130": 2.91}}]}}, {"charge": "−1", "formation_energy_eV": {"HSE06": 2.3, "HISS": 2.88, "r²SCAN": 1.92}, "in_HSE06": {"net_spin_moment_mu_B": 1, "atoms": [{"atom": "Ni241", "bonds_angstrom": {"Si150": 2.222, "Si125": 2.25, "Si130": 2.255, "Si145": 2.274}, "bond_angles_degrees": [99.3, 104.5, 105.4, 108.7, 110.5, 126.4], "iao_charge": 0.47}], "new_bonds_angstrom": {"Si125–Ni241": 2.25, "Si130–Ni241": 2.26, "Si145–Ni241": 2.27, "Si150–Ni241": 2.22}, "largest_move_of_a_host_atom_angstrom": {"within 5 Å": 0.25, "beyond": 0.09}, "hirshfeld_spins": {"Ni241": 0.59}, "hyperfine_couplings_MHz": [{"atom": "Si145", "isotope": "Si-29", "isotropic": -140.2, "principal_values": [-160.2, -131.0, -129.3]}, {"atom": "Ni241", "isotope": "Ni-61", "isotropic": 33.2, "principal_values": [-28.1, 24.8, 103.0]}, {"atom": "Si130", "isotope": "Si-29", "isotropic": -69.1, "principal_values": [-75.6, -67.2, -64.4]}, {"atom": "Si112", "isotope": "Si-29", "isotropic": -34.5, "principal_values": [-42.4, -31.4, -29.8]}], "localised_orbitals": [{"eV": 0.19, "spin": "up", "filling": 1.0, "share_on_the_near_atoms": 0.59, "largest_shares": {"Ni241": 0.13, "Si145": 0.12, "Si130": 0.07, "Si125": 0.05}}, {"eV": 1.2, "spin": "down", "filling": 0.0, "share_on_the_near_atoms": 0.55, "largest_shares": {"Ni241": 0.21, "Si150": 0.07, "Si130": 0.05, "Si125": 0.03}}], "included_correction_for_periodic_images_eV": 0.05, "near_atoms_angstrom": {"Ni241": [0.03, 0.16, 0.16], "Si130": [0.69, -1.66, -0.99], "Si125": [-0.74, 1.75, -1.23], "Si145": [-1.68, -0.54, 1.49], "Si150": [1.76, 0.35, 1.55], "Ge120": [-1.15, -2.37, -2.43], "Si116": [1.12, 2.39, -2.54], "Si112": [2.42, -1.24, -2.53], "Si133": [3.57, 1.14, 0.2], "Si135": [-3.59, -1.18, 0.22], "Si131": [-1.26, 3.59, 0.15], "Si132": [1.22, -3.62, 0.21], "Si156": [1.17, 2.3, 2.84], "Si115": [-2.54, 1.29, -2.6], "Si160": [-1.22, -2.41, 2.88], "Si155": [-2.46, 1.17, 2.9], "Si152": [2.47, -1.31, 2.98]}}, "change of HSE06's formation energy in a cell of twice the area, eV": 0.01, "higher_forms_without_the_electronic_search": {"HSE06": [{"eV_higher": 0.0, "net_spin_moment_mu_B": 3, "new_bonds_angstrom": {"Si125–Ni241": 2.28, "Si130–Ni241": 2.27, "Si145–Ni241": 2.27, "Si150–Ni241": 2.27}}], "r²SCAN": [{"eV_higher": 0.0, "net_spin_moment_mu_B": 1, "new_bonds_angstrom": {"Si125–Ni241": 2.23, "Si130–Ni241": 2.23, "Si145–Ni241": 2.25, "Si150–Ni241": 2.21}}]}}, {"charge": "−2", "formation_energy_eV": {"HSE06": 3.06, "HISS": 3.75, "r²SCAN": 2.53}, "in_HSE06": {"net_spin_moment_mu_B": 2, "atoms": [{"atom": "Ni241", "bonds_angstrom": {"Si150": 2.24, "Si130": 2.255, "Si125": 2.261, "Si145": 2.265}, "bond_angles_degrees": [101.9, 104.3, 106.5, 109.2, 111.3, 121.8], "iao_charge": 0.57}], "new_bonds_angstrom": {"Si125–Ni241": 2.26, "Si130–Ni241": 2.25, "Si145–Ni241": 2.26, "Si150–Ni241": 2.24}, "largest_move_of_a_host_atom_angstrom": {"within 5 Å": 0.21, "beyond": 0.06}, "hirshfeld_spins": {"Ni241": 1.04}, "hyperfine_couplings_MHz": [{"atom": "Si130", "isotope": "Si-29", "isotropic": -89.5, "principal_values": [-98.0, -85.5, -85.0]}, {"atom": "Si145", "isotope": "Si-29", "isotropic": -83.5, "principal_values": [-92.0, -79.4, -79.1]}, {"atom": "Ni241", "isotope": "Ni-61", "isotropic": 21.2, "principal_values": [3.7, 20.5, 39.4]}, {"atom": "Si150", "isotope": "Si-29", "isotropic": -26.7, "principal_values": [-34.1, -23.4, -22.5]}], "localised_orbitals": [{"eV": 0.4, "spin": "up", "filling": 1.0, "share_on_the_near_atoms": 0.63, "largest_shares": {"Ni241": 0.15, "Si125": 0.14, "Si150": 0.08, "Si130": 0.04}}, {"eV": 0.51, "spin": "down", "filling": 1.0, "share_on_the_near_atoms": 0.66, "largest_shares": {"Ni241": 0.18, "Si125": 0.15, "Si150": 0.09, "Si115": 0.04}}, {"eV": 0.52, "spin": "up", "filling": 1.0, "share_on_the_near_atoms": 0.64, "largest_shares": {"Si145": 0.15, "Ni241": 0.14, "Si130": 0.08, "Si112": 0.04}}, {"eV": 0.6, "spin": "up", "filling": 1.0, "share_on_the_near_atoms": 0.64, "largest_shares": {"Ni241": 0.15, "Si150": 0.11, "Si130": 0.09, "Si145": 0.04}}], "included_correction_for_periodic_images_eV": 0.19, "near_atoms_angstrom": {"Ni241": [0.04, 0.14, 0.16], "Si130": [0.6, -1.71, -1.0], "Si125": [-0.7, 1.78, -1.21], "Si145": [-1.68, -0.6, 1.44], "Si150": [1.77, 0.46, 1.55], "Ge120": [-1.17, -2.44, -2.46], "Si112": [2.37, -1.27, -2.5], "Si116": [1.13, 2.4, -2.54], "Si133": [3.59, 1.15, 0.23], "Si115": [-2.51, 1.27, -2.57], "Si135": [-3.62, -1.21, 0.22], "Si131": [-1.24, 3.61, 0.15], "Si132": [1.2, -3.65, 0.19], "Si156": [1.22, 2.35, 2.88], "Si155": [-2.42, 1.14, 2.86], "Si160": [-1.23, -2.42, 2.87], "Si152": [2.46, -1.26, 2.95]}}, "change of HSE06's formation energy in a cell of twice the area, eV": 0.0, "higher_forms_without_the_electronic_search": {"HSE06": [{"eV_higher": 0.13, "net_spin_moment_mu_B": 0, "new_bonds_angstrom": {"Si125–Ni241": 2.23, "Si130–Ni241": 2.19, "Si145–Ni241": 2.21, "Si150–Ni241": 2.19}}], "r²SCAN": [{"eV_higher": 0.03, "net_spin_moment_mu_B": 0, "new_bonds_angstrom": {"Si125–Ni241": 2.22, "Si130–Ni241": 2.19, "Si145–Ni241": 2.2, "Si150–Ni241": 2.19}}]}}], "charges_tried_and_not_held": {"HSE06": {"−3": "an electron lay in the stack's own empty states, wholly or in part"}, "r²SCAN": {"−3": "an electron lay in the stack's own empty states, wholly or in part", "−4": "an electron lay in the stack's own empty states, wholly or in part"}}, "agreement_of_the_functionals": {"formation_energies_of_one_sign": "5 of 5"}, "run_times": ["r²SCAN relaxation in our DFT code (240 atoms): 38 s on 16 vCPUs (AMD EPYC).", "search of the defect's forms with the learned potential PET-MAD, 2 runs (240 atoms): 159 to 175 s each on 16 vCPUs (AMD EPYC, Intel Xeon).", "r²SCAN single point with a search for lower states in our DFT code (240 atoms): 121 s on 16 vCPUs (AMD EPYC).", "r²SCAN rough single points on the proposed forms in our DFT code, 4 runs (240 atoms): 45 to 202 s each on 16 vCPUs (AMD EPYC 9755, Intel Xeon 6975P-C).", "r²SCAN relaxation in our DFT code, 43 runs (240 atoms): 11 to 32 s each on one H100.", "relaxations with a learned potential, and not DFT, 10 runs (240 atoms): 5 to 14 s each on one shared H100.", "r²SCAN single point with a search for lower states in our DFT code, 5 runs (240 atoms): 19 to 32 s each on one H100.", "HSE06 relaxation in our DFT code, 2 runs (240 to 480 atoms): 15 to 34 s each on one H200.", "HSE06 single point with a search for lower states in our DFT code (240 atoms): 36 s on one H200.", "HSE06 relaxation in our DFT code, 14 runs (240 to 480 atoms): 21 to 123 s each on one H100.", "HSE06 single point with a search for lower states in our DFT code, 11 runs (240 atoms): 62 to 241 s each on one H100.", "HISS single point with a search for lower states in our DFT code, 5 runs (240 atoms): 92 to 129 s each on one H100.", "HISS single point with a search for lower states in our DFT code (240 atoms): 59 s on one H200.", "TASK single point with a search for lower states in our DFT code, 5 runs (240 atoms): 16 to 30 s each on one H100.", "TASK single point with a search for lower states in our DFT code (240 atoms): 140 s on 16 vCPUs (AMD EPYC)."]}